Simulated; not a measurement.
{"formula": "Sc12TiAl3", "space_group": "P4/mmm", "property": "magnetic moments under pressure", "method": {"name": "r²SCAN, from cells of slightly less and more volume with the shape and atoms relaxed, at 0 K", "program": "dft", "known_error": "In our tests of r²SCAN on three strongly magnetic metals, the net moment's fall with pressure was within 12% of the measured one in two of them, but three times too small in YFe₂, and in 29 crystals whose d ln m/d ln V was 1 or more, another meta-GGA found no magnetic order in half, and typically differed by a factor of two in the rest."}, "notes": ["The remaining notes are on the crystal's structure and ground state.", "r²SCAN can give a metal moments that are too large, or that the real one lacks, and can choose the wrong order."], "structure": {"cell": {"a": 4.437, "c": 18.009}, "sites": [["Sc", "1a", 0, 0, 0], ["Sc", "1b", 0, 0, 0.5], ["Sc", "2g", 0, 0, 0.2547], ["Sc", "4i", 0, 0.5, 0.1287], ["Sc", "4i", 0, 0.5, 0.3763], ["Ti", "1c", 0.5, 0.5, 0], ["Al", "1d", 0.5, 0.5, 0.5], ["Al", "2h", 0.5, 0.5, 0.253]], "relaxed_in": "r²SCAN", "starting_structure": "a calculated one from the Alexandria database"}, "values": {"log_moment_slope_with_log_volume": 1.2, "hydrostatic_bulk_modulus_GPa": 63.6}, "ground_state": {"method": "r²SCAN", "program": "dft", "energy_above_hull_meV_per_atom": 62, "magnetic_order": "ferrimagnetic"}, "notes_on_the_results": {"notes": ["With 2% less and more volume (steps of 0.02 in ln V), and the shape and atoms relaxed, in the same magnetic order, the pressure changes by +1.31 and −1.23 GPa, which is a bulk modulus of 63.6 GPa. Each 1% of volume changes a by 0.34% and c by 0.32%.", "The integral of the spin density's size, which is 0.43 μB per atom, changes by −2.48% when squeezed and by +2.32% when stretched, so d ln m/d ln V is 1.20. The net moment changes by −0.054 and +0.046 μB per formula unit."]}, "run_times": {"this_property": ["r²SCAN relaxation in a fixed cell, 7 runs (16 atoms, 256 k-points, spin-polarised): from 31 s (1 step) to 2.2 min (3 steps) on 16 vCPUs (Intel Xeon), summing to 7.8 min."]}}